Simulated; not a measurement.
{"material": "amorphous TeO₂", "defect": "interstitial Cl", "method": "These results are calculated by density functional theory, in the hybrid HSE06 unless a key names another functional. The film is modelled by 6 periodic cells, with no surface, which were chosen from 8 for a low energy and a wide gap. First the learned potential PET-MAD-S 1.6 quenched them from the melt at about 50 K/ps, with springs to keep hot anions from pairing. r²SCAN then aged each by keeping whichever of over 100 local disturbances lowered it, and r²SCAN+rVV10 relaxed it to zero stress. Plain r²SCAN then relaxed its atoms once more. Each site is a random hollow of a cell. The film only relaxes about the defect, and isn't melted or annealed with it, so an impurity that was there during growth may be bonded otherwise. The search can move the defect by a bond or more, and to another place at each charge. Our plane-wave PAW DFT code relaxed each charge at fixed volume and spin, first in r²SCAN (500 eV) from distorted starts and from the neighbouring charges' structures, and then in HSE06 (450 eV) from the best of those, at Γ. Spin–orbit coupling and zero-point motion are left out. Charged cells have Kumagai and Oba's correction, and vertical levels that of Gake et al., both in our own code, with the film's dielectric constants from perturbation theory in r²SCAN, at Γ in one to three of its cells.", "known_error": "In our tests, mostly on vacancies, H and main-group guests in oxides and nitrides, a site's thermodynamic level in HSE06 moved by 0.05 eV in VASP at the same structures (root mean square), by 0.2 in a cell four times as large, and by 0.2 with 60% more starts, which moved a mean of six sites by 0.1. Most hardly moved, and a few by 1 eV or more. Those starts moved HSE06's vertical levels by 0.4 eV, and formation energies in both HSE06 and r²SCAN by 0.2, apart from two sites in Si₃N₄. Where we compared them, HSE06's gaps of such cells lay from about 1.5 eV under measured ones (SiO₂ and AlN) to about 1 over (Nb₂O₅), so whether a level near an edge is in a real film's gap isn't settled.", "check_against_measurements": "In HSE06, eleven vertical levels in amorphous oxides were 0.9 eV from measured absorption, photoemission and detrapping energies (root mean square), which misses our bar of 0.6, though an absorption also has the attraction that these leave out. The error in a change was 1.2 eV, against 2.1 for predicting none. HSE06's thermodynamic levels in two silicate glasses failed against redox potentials in melts: under 80% of pairs were in order, and changes were worse than predicting none. A melt compensates each charge and these cells don't, and the errors follow the defect's charge, by about 1 eV for each unit.", "definitions": "A level is the Fermi level at which two relaxed charges are equal in energy, whatever barrier lies between them. A vertical level keeps the atoms of its first charge, and has no attraction between electron and hole. Each method's edges are its own highest filled and lowest empty levels of the same cell with nothing added. They can be tail states, and they and the film's own traps can lie on the miscoordinated atoms that a fast quench leaves. U is the level at which a charge gains an electron less that at which it loses one. It is given only at sites where every carrier is on or beside the defect, so its mean needn't be the difference of the mean levels. A carrier counts as spread if under about half of it lies in a sphere of 15 atoms' volume. So small a cell can't hold a shallow, hydrogen-like state. A state with no unpaired electron is spin-restricted. Each method has its own state of each charge, which is the lowest that it found, except that one with a spread carrier has to be 0.7 eV lower to count, and one with a carrier trapped elsewhere 0.5 eV. Charges that weren't tried can be lower, as the film itself can trap further carriers. A bond is any contact within 0.45 Å of the covalent radii's sum that no third atom bridges at over 80°. Formation energies have the Fermi level at the method's own valence edge, and exchange atoms with Cl₂ molecules. They leave out what the glass itself gained, where undoing the defect shows a gain. An atom's spin or share is that in its Voronoi cell.", "charges_tried": ["+1", "0", "−1"], "site": "2 of 6", "place_angstrom": [4.55, 5.92, 10.12], "the_host_cells_atoms_by_number_of_bonds_in_r2scan": {"O": {"1": 3, "2": 61, "3": 4}, "Te": {"3": 4, "4": 23, "5": 7}}, "structure_before_relaxing_made_from_the_r2scan_host": {"lattice_angstrom": [[11.875, -0.274, -0.096], [-0.276, 11.321, -0.369], [-0.094, -0.368, 12.148]], "positions_angstrom": {"O1": [9.17, 8.44, 3.34], "O2": [10.8, 4.76, 4.4], "O3": [7.98, 9.29, 10.76], "O4": [1.72, 1.35, 4.71], "O5": [10.44, 8.82, 9.7], "O6": [8.08, 7.05, 5.63], "O7": [1.74, 7.91, 6.35], "O8": [5.51, 1.97, 8.51], "O9": [10.52, 5.66, -0.03], "O10": [5.07, 6.72, 0.19], "O11": [6.28, 2.93, 11.0], "O12": [9.37, 10.06, 1.0], "O13": [4.17, 10.46, 2.33], "O14": [7.7, 7.61, 0.22], "O15": [1.58, 10.62, 2.7], "O16": [9.9, 0.14, 11.17], "O17": [0.99, 3.22, 6.39], "O18": [2.23, 3.52, 2.5], "O19": [8.88, -0.44, 8.78], "O20": [7.36, 4.9, 0.74], "O21": [0.76, 5.77, 2.8], "O22": [0.25, 9.66, 0.37], "O23": [8.53, 2.53, 0.25], "O24": [11.3, 3.49, 1.81], "O25": [9.16, 2.51, 4.29], "O26": [6.37, 0.88, 1.3], "O27": [0.35, 1.1, 0.58], "O28": [8.55, 2.21, 9.59], "O29": [0.3, 5.45, 7.47], "O30": [3.61, 11.14, 4.86], "O31": [8.28, 4.85, 3.25], "O32": [1.96, 0.86, 10.49], "O33": [6.3, 7.31, 8.41], "O34": [2.4, 10.84, -0.3], "O35": [9.06, -0.07, 3.71], "O36": [6.24, 4.85, 7.01], "O37": [5.52, 9.55, 0.29], "O38": [9.56, 2.47, 6.93], "O39": [11.2, 7.95, 7.11], "O40": [9.17, 9.71, 5.78], "O41": [3.91, 3.78, 5.82], "O42": [6.52, 9.47, 6.56], "O43": [0.54, 4.77, 10.27], "O44": [11.07, 10.39, 7.67], "O45": [6.29, 0.84, 3.87], "O46": [3.74, 2.68, 10.6], "O47": [1.04, 10.4, 5.82], "O48": [3.45, 1.93, 0.84], "O49": [1.85, 7.15, 0.04], "O50": [6.03, 10.06, 9.38], "O51": [10.93, 2.6, 11.46], "O52": [3.94, 6.44, 6.24], "O53": [4.9, 3.08, 2.72], "O54": [6.54, 3.3, 4.79], "O55": [8.67, 6.76, 9.83], "O56": [5.05, 7.75, 4.2], "O57": [4.21, 10.77, 7.48], "O58": [4.13, 5.55, 2.65], "O59": [2.5, 7.72, 3.89], "O60": [6.91, 4.81, 9.49], "O61": [3.84, 7.98, 10.49], "O62": [1.45, 7.14, 9.38], "O63": [10.05, 4.32, 8.85], "O64": [6.67, 6.88, 2.59], "O65": [2.94, 1.52, 7.27], "O66": [0.37, 8.28, 2.51], "O67": [1.61, 5.4, 5.06], "O68": [11.09, 0.78, 5.24], "Te69": [2.08, 4.7, 6.76], "Te70": [0.09, 4.82, 0.13], "Te71": [6.03, 10.66, 1.96], "Te72": [0.67, 7.16, 4.13], "Te73": [8.23, 6.32, 1.64], "Te74": [4.78, 7.26, 2.29], "Te75": [3.58, 8.12, 5.48], "Te76": [1.05, 1.15, 6.46], "Te77": [11.56, 5.77, 9.03], "Te78": [0.85, 9.36, 7.4], "Te79": [3.68, 0.81, 11.28], "Te80": [3.72, 3.85, 1.44], "Te81": [10.1, 9.98, 2.67], "Te82": [9.26, 0.92, 5.47], "Te83": [10.19, 2.45, 8.7], "Te84": [7.76, 8.7, 4.92], "Te85": [10.34, 1.6, 0.57], "Te86": [5.13, 3.48, 9.51], "Te87": [4.66, 0.97, 6.77], "Te88": [5.34, 4.9, 5.34], "Te89": [9.64, 9.16, 7.8], "Te90": [7.59, 5.99, 8.17], "Te91": [9.02, 4.38, 4.88], "Te92": [9.47, 8.36, -1.06], "Te93": [6.72, 2.46, 2.99], "Te94": [8.04, -0.22, 10.44], "Te95": [0.83, -0.55, 11.47], "Te96": [0.47, 3.98, 3.51], "Te97": [8.08, 3.63, 11.23], "Te98": [1.73, 9.13, 1.4], "Te99": [5.32, 9.12, 7.94], "Te100": [5.81, 7.73, 11.31], "Te101": [2.72, 6.45, 10.64], "Te102": [3.21, 0.54, 3.6], "Cl103": [4.55, 5.92, 10.12]}}, "gap_in_hse06_ev": 3.9, "gap_in_r2scan_ev": 3.06, "levels": [{"charges": "+1/0", "above_valence_edge_in_hse06_ev": 1.59, "below_conduction_edge_in_hse06_ev": 2.31, "above_valence_edge_in_r2scan_ev": 1.11}, {"charges": "0/−1", "above_valence_edge_in_hse06_ev": 0.75, "below_conduction_edge_in_hse06_ev": 3.14, "above_valence_edge_in_r2scan_ev": 0.39}, {"charges": "+1/−1", "above_valence_edge_in_hse06_ev": 1.17, "below_conduction_edge_in_hse06_ev": 2.72, "above_valence_edge_in_r2scan_ev": 0.75}], "vertical_levels": [{"from_charge": "0", "to_charge": "−1", "above_valence_edge_in_hse06_ev": 2.06, "below_conduction_edge_in_hse06_ev": 1.84}], "u_by_charge_in_hse06_ev": {"0": -0.84}, "states_in_hse06": [{"charge": "+1", "unpaired_electrons": 0, "carriers": "on or beside the defect", "lowest_of_the_charges_tried_at_fermi_levels": "below 1.17 eV", "formation_energy_in_hse06_ev": -0.77, "formation_energy_in_r2scan_ev": -0.66, "correction_included_in_hse06_ev": 0.07, "bonds_of_the_added_Cl": "Te at 2.47 Å", "other_minima": [{"uncorrected_energy_over_this_in_hse06_ev": 0.3, "unpaired_electrons": 0}], "unpaired_electrons_tried_in_either_method": [0, 2], "starts": {"HSE06": 2, "r²SCAN": 28}, "largest_force_ev_per_angstrom": 0.04, "relaxed_positions_of_atoms_that_moved_over_0.15_angstrom": {"O1": [9.4, 8.53, 3.71], "O2": [10.93, 4.72, 4.63], "O3": [7.96, 9.05, 10.7], "O4": [1.9, 1.62, 4.6], "O5": [10.37, 9.01, 9.78], "O6": [8.03, 7.17, 5.76], "O7": [1.81, 7.79, 6.43], "O8": [5.83, 2.1, 8.17], "O9": [10.03, 5.58, 0.6], "O12": [8.93, 9.82, 1.27], "O14": [7.69, 7.23, -0.19], "O15": [1.59, 10.82, 2.61], "O16": [9.81, 0.05, 11.35], "O17": [1.17, 3.28, 6.61], "O18": [2.26, 3.56, 2.24], "O19": [8.85, -0.43, 8.93], "O20": [7.31, 4.79, 0.93], "O21": [0.56, 5.71, 2.58], "O22": [-0.04, 9.82, 0.44], "O23": [8.38, 2.46, 0.27], "O24": [11.2, 3.36, 1.98], "O26": [6.49, 0.74, 1.37], "O27": [0.27, 1.24, 0.57], "O28": [8.62, 2.35, 9.7], "O29": [1.13, 6.02, 8.38], "O30": [3.45, 11.12, 4.87], "O31": [8.4, 4.98, 3.34], "O33": [6.51, 7.4, 8.37], "O34": [2.16, 10.74, -0.15], "O35": [9.13, -0.01, 3.95], "O36": [6.19, 4.99, 6.74], "O37": [5.72, 9.36, 0.36], "O38": [9.8, 2.71, 7.18], "O39": [11.26, 7.85, 7.38], "O40": [9.04, 9.89, 5.96], "O41": [4.01, 3.87, 5.5], "O42": [6.39, 9.54, 6.52], "O43": [-0.2, 6.81, 10.26], "O46": [3.94, 2.28, 10.18], "O47": [0.29, 9.53, 5.26], "O48": [3.62, 1.92, 0.65], "O49": [1.93, 7.91, -0.38], "O51": [10.7, 2.7, 11.7], "O52": [3.92, 6.37, 5.97], "O53": [5.02, 3.04, 2.56], "O55": [9.15, 6.64, 9.55], "O56": [4.9, 7.78, 4.07], "O59": [2.3, 7.99, 3.91], "O60": [6.92, 4.78, 9.23], "O61": [3.63, 7.08, 9.54], "O62": [1.45, 8.71, 9.18], "O63": [10.84, 4.1, 9.42], "O64": [6.52, 7.04, 2.41], "O65": [3.27, 1.79, 7.1], "O66": [0.08, 8.56, 2.6], "O68": [11.29, 1.0, 5.39], "Te69": [2.61, 4.82, 6.5], "Te70": [-0.26, 4.93, 0.72], "Te71": [6.06, 10.51, 2.04], "Te72": [0.4, 7.88, 4.33], "Te74": [4.63, 7.23, 2.15], "Te76": [1.37, 1.44, 6.36], "Te77": [11.08, 5.84, 8.51], "Te79": [3.72, 0.68, 11.16], "Te80": [3.8, 3.84, 1.29], "Te82": [9.46, 1.0, 5.59], "Te83": [10.32, 2.34, 8.92], "Te86": [5.24, 3.45, 9.33], "Te87": [4.86, 0.88, 6.74], "Te88": [5.53, 4.9, 4.96], "Te90": [7.51, 5.94, 7.86], "Te92": [9.6, 8.22, -1.16], "Te93": [6.75, 2.29, 2.85], "Te94": [8.0, -0.41, 10.6], "Te95": [0.67, -0.49, 11.49], "Te96": [0.63, 4.16, 3.64], "Te98": [1.6, 9.32, 1.24], "Te100": [5.9, 7.54, 11.33], "Te101": [1.87, 7.03, 9.99], "Cl103": [2.17, 4.7, 10.75]}}, {"charge": "0", "unpaired_electrons": 1, "carriers": "on or beside the defect", "formation_energy_in_hse06_ev": 0.82, "formation_energy_in_r2scan_ev": 0.45, "bonds_of_the_added_Cl": "Te at 2.56 Å", "atoms_with_most_spin": [{"atom": "Cl103", "spin": 0.27}, {"atom": "Te101", "spin": 0.26, "from_the_added_atom_angstrom": 2.6, "bonds": "O at 1.82, O at 1.90, O at 2.00, O at 2.10, Cl at 2.56 Å"}, {"atom": "O62", "spin": 0.16, "from_the_added_atom_angstrom": 4.4, "bonds": "Te at 1.90, Te at 2.13 Å"}], "unpaired_electrons_tried_in_either_method": [1], "starts": {"HSE06": 1, "r²SCAN": 38}, "largest_force_ev_per_angstrom": 0.024, "relaxed_positions_of_atoms_that_moved_over_0.15_angstrom": {"O1": [9.56, 8.49, 3.83], "O2": [10.87, 4.63, 4.75], "O4": [1.78, 1.68, 4.63], "O5": [10.36, 9.02, 9.82], "O6": [8.2, 7.24, 5.92], "O7": [1.94, 7.77, 6.71], "O8": [5.76, 2.18, 8.21], "O9": [10.13, 5.7, 0.52], "O12": [8.96, 9.53, 1.33], "O14": [7.83, 7.26, -0.15], "O15": [1.53, 10.91, 2.68], "O16": [9.88, 0.11, 11.44], "O17": [0.86, 3.04, 6.76], "O18": [2.22, 3.61, 2.18], "O19": [8.98, -0.39, 8.99], "O20": [7.35, 4.86, 0.88], "O21": [0.52, 5.76, 2.76], "O22": [-0.04, 9.92, 0.61], "O24": [11.1, 3.47, 2.01], "O26": [6.46, 0.75, 1.27], "O27": [0.33, 1.33, 0.65], "O28": [8.61, 2.26, 9.77], "O29": [0.88, 5.48, 7.8], "O30": [3.37, 11.24, 4.9], "O31": [8.42, 4.92, 3.36], "O32": [1.98, 0.74, 10.62], "O34": [2.17, 10.73, -0.09], "O35": [9.05, -0.13, 3.88], "O36": [6.24, 4.94, 6.78], "O38": [9.66, 2.5, 7.18], "O39": [11.38, 7.87, 7.45], "O40": [9.08, 10.0, 5.94], "O41": [4.05, 3.59, 5.65], "O42": [6.49, 9.61, 6.5], "O43": [-0.07, 6.68, 9.99], "O46": [3.97, 2.28, 10.28], "O47": [0.43, 9.47, 5.33], "O48": [3.66, 1.87, 0.73], "O49": [1.63, 7.86, -0.21], "O51": [10.8, 2.78, 11.73], "O52": [3.88, 6.18, 6.12], "O55": [9.01, 6.74, 9.55], "O56": [4.9, 7.59, 4.13], "O57": [4.26, 10.93, 7.51], "O59": [2.29, 7.8, 4.07], "O60": [6.91, 4.78, 9.3], "O61": [3.83, 7.89, 10.29], "O62": [1.51, 8.91, 9.35], "O63": [10.64, 4.1, 9.27], "O64": [6.54, 7.12, 2.35], "O65": [3.04, 1.73, 7.24], "O66": [0.11, 8.55, 2.7], "O67": [1.65, 5.12, 5.15], "O68": [11.16, 0.82, 5.4], "Te69": [2.25, 4.49, 6.8], "Te70": [-0.21, 4.99, 0.76], "Te72": [0.38, 7.82, 4.4], "Te74": [4.64, 7.25, 2.19], "Te75": [3.57, 7.94, 5.51], "Te76": [1.2, 1.23, 6.32], "Te77": [11.05, 5.77, 8.31], "Te79": [3.75, 0.66, 11.23], "Te80": [3.79, 3.84, 1.3], "Te83": [10.26, 2.27, 8.9], "Te84": [7.91, 8.81, 5.02], "Te85": [10.31, 1.72, 0.74], "Te88": [5.34, 4.8, 5.11], "Te89": [9.71, 9.27, 8.02], "Te90": [7.49, 5.97, 7.93], "Te92": [9.48, 8.2, -1.08], "Te94": [8.08, -0.32, 10.65], "Te95": [0.66, -0.44, 11.59], "Te96": [0.49, 4.17, 3.76], "Te98": [1.62, 9.41, 1.37], "Te99": [5.33, 9.26, 7.89], "Te100": [5.54, 7.66, 11.21], "Te101": [1.94, 7.26, 10.18], "Cl103": [2.4, 4.77, 10.57]}}, {"charge": "−1", "unpaired_electrons": 0, "lowest_of_the_charges_tried_at_fermi_levels": "above 1.17 eV", "formation_energy_in_hse06_ev": 1.57, "formation_energy_in_r2scan_ev": 0.84, "correction_included_in_hse06_ev": -0.06, "bonds_of_the_added_Cl": "none", "other_minima": [{"uncorrected_energy_over_this_in_hse06_ev": 0.17, "unpaired_electrons": 0}], "unpaired_electrons_tried_in_either_method": [0], "starts": {"HSE06": 2, "r²SCAN": 19}, "largest_force_ev_per_angstrom": 0.03, "relaxed_positions_of_atoms_that_moved_over_0.15_angstrom": {"O1": [9.61, 8.44, 3.89], "O2": [10.83, 4.55, 4.76], "O3": [8.05, 9.15, 10.78], "O4": [1.71, 1.68, 4.61], "O5": [10.43, 9.03, 9.83], "O6": [8.23, 7.26, 5.99], "O7": [2.02, 7.68, 6.83], "O8": [5.73, 2.4, 8.05], "O9": [10.11, 5.64, 0.45], "O10": [4.95, 6.77, 0.09], "O12": [9.02, 9.35, 1.36], "O14": [7.92, 7.23, -0.21], "O15": [1.53, 10.84, 2.69], "O16": [9.91, 0.12, 11.47], "O17": [0.73, 2.9, 6.85], "O18": [2.24, 3.6, 2.1], "O19": [9.06, -0.36, 9.01], "O21": [0.54, 5.79, 2.87], "O22": [-0.03, 9.85, 0.62], "O24": [11.11, 3.51, 2.0], "O26": [6.5, 0.75, 1.26], "O27": [0.36, 1.29, 0.7], "O28": [8.55, 2.19, 9.8], "O29": [0.77, 5.32, 7.95], "O30": [3.37, 11.3, 4.86], "O31": [8.45, 4.93, 3.32], "O32": [2.02, 0.66, 10.63], "O33": [6.26, 7.35, 8.25], "O34": [2.17, 10.7, -0.03], "O35": [9.06, -0.2, 3.82], "O36": [6.31, 4.98, 6.6], "O38": [9.55, 2.44, 7.17], "O39": [11.4, 7.89, 7.47], "O40": [9.08, 10.03, 5.91], "O41": [4.11, 3.46, 5.65], "O42": [6.5, 9.64, 6.43], "O43": [-0.09, 6.63, 10.07], "O44": [11.24, 10.42, 7.68], "O46": [4.16, 1.94, 10.08], "O47": [0.53, 9.39, 5.35], "O48": [3.73, 1.85, 0.66], "O49": [1.73, 7.87, -0.24], "O50": [6.17, 10.14, 9.29], "O51": [10.89, 2.76, 11.72], "O52": [3.92, 6.09, 6.08], "O54": [6.69, 3.28, 4.64], "O55": [9.13, 6.72, 9.56], "O56": [4.9, 7.57, 4.09], "O57": [4.34, 11.05, 7.48], "O58": [4.07, 5.55, 2.43], "O59": [2.28, 7.68, 4.1], "O60": [6.76, 4.81, 9.24], "O61": [3.87, 8.14, 10.3], "O62": [1.49, 8.89, 9.38], "O63": [10.4, 4.1, 9.31], "O64": [6.56, 7.13, 2.27], "O65": [2.99, 1.73, 7.21], "O66": [0.1, 8.49, 2.73], "O67": [1.56, 5.04, 5.28], "O68": [11.13, 0.76, 5.39], "Te69": [2.05, 4.37, 6.94], "Te70": [-0.19, 4.99, 0.71], "Te72": [0.36, 7.73, 4.42], "Te74": [4.66, 7.27, 2.13], "Te75": [3.59, 7.84, 5.51], "Te76": [1.17, 1.12, 6.29], "Te77": [10.91, 5.78, 8.46], "Te78": [1.05, 9.29, 7.38], "Te79": [3.8, 0.51, 11.23], "Te80": [3.79, 3.84, 1.19], "Te83": [10.18, 2.25, 8.88], "Te84": [7.92, 8.79, 5.03], "Te85": [10.35, 1.74, 0.76], "Te87": [4.71, 1.23, 6.66], "Te88": [5.26, 4.75, 5.02], "Te89": [9.81, 9.29, 8.03], "Te90": [7.4, 5.97, 7.85], "Te91": [8.95, 4.19, 4.9], "Te92": [9.56, 8.19, -1.06], "Te93": [6.75, 2.4, 2.86], "Te94": [8.13, -0.32, 10.65], "Te95": [0.68, -0.45, 11.62], "Te96": [0.46, 4.17, 3.78], "Te98": [1.63, 9.33, 1.35], "Te99": [5.32, 9.37, 7.83], "Te100": [5.53, 7.76, 11.14], "Te101": [2.02, 7.22, 10.12], "Te102": [3.21, 0.68, 3.53], "Cl103": [2.21, 4.25, 10.95]}}]}